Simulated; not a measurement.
{"formula": "YHf2Ir3", "space_group": "P4/mmm", "property": "relaxed structure and formation energy", "method": {"name": "r²SCAN", "program": "dft", "known_error": "On alloys and other crystals with few anions or none in our tests, it missed measured formation enthalpies by 0.05 eV per atom and volumes by 1.5% on average. Its competing phases and elements may have used any of our builds. Put on one zero, their energies agreed within 0.13 meV per atom in nine of ten, but about one magnetic run in fifty ended in another state."}, "notes": ["A learned potential took the relaxation's first steps, and DFT finished it. No distortion of lower symmetry was looked for, except any that an order of spins or orbitals brings, so the crystal may be unstable against one.", "The values with spin–orbit coupling rest on a further run, with no atom moved. All the others leave it out.", "The hull is built from a list of measured and predicted phases of these elements, in the same method. Most of those were relaxed by a learned potential and then loosely by DFT, which in a few left the potential's cell as it was.", "In our tests the cohesive energies of 22 transition metals missed by 0.4 eV per atom on average, and a compound carries its elements' errors in proportion.", "The states at the Fermi level are averaged over about 0.1 eV.", "A label such as Ir1 counts that element's sites, in the structure's order.", "The formation energy is relative to hcp Y (ferromagnetic in r²SCAN, unlike the real metal; the moments lower that metal by about 40 meV per Y atom), hcp Hf and fcc Ir.", "Our list of phases has no other structure of this formula, so none was compared."], "structure": {"cell": {"a": 3.204, "c": 10.724}, "sites": [["Y", "1a", 0, 0, 0], ["Hf", "2g", 0, 0, 0.3396], ["Ir", "1d", 0.5, 0.5, 0.5], ["Ir", "2h", 0.5, 0.5, 0.1965]], "relaxed_in": "r²SCAN", "before_relaxation": {"source": "a calculated one from the Alexandria database", "space_group": "P4/mmm", "cell": {"a": 3.272, "c": 10.466}, "sites": [["Y", "1a", 0, 0, 0], ["Hf", "2g", 0, 0, 0.3397], ["Ir", "1d", 0.5, 0.5, 0.5], ["Ir", "2h", 0.5, 0.5, 0.1965]]}}, "values": {"formation_energy_eV_per_atom": -0.974, "energy_above_hull_meV_per_atom": 16, "cohesive_energy_eV_per_atom": 7.34, "band_gap_eV": 0.0, "states_at_fermi_level_per_eV_per_atom": 0.68, "unenhanced_sommerfeld_coefficient_mJ_per_K2_per_mol_of_atoms": 1.6, "density_g_per_cm3": 15.43, "volume_Å3_per_atom": 18.35, "magnetic_order": "none", "formation_energy_with_spin_orbit_eV_per_atom": -0.969, "band_gap_with_spin_orbit_eV": 0.0, "states_at_fermi_level_with_spin_orbit_per_eV_per_atom": 0.67, "dimensions_of_bonding": 3, "is_polar": false, "nearest_neighbours_Å": {"Hf–Ir": 2.74, "Y–Ir": 3.09}, "neighbours": {"Y": "8 Ir at 3.09 Å, 4 Y at 3.20 Å and 2 Hf at 3.64 Å", "Hf": "8 Ir (4 at 2.74 and 4 at 2.84 Å), 5 Hf (4 at 3.20 and 1 at 3.44 Å) and 1 Y at 3.64 Å", "Ir1": "8 Hf at 2.84 Å and 6 Ir (4 at 3.20 and 2 at 3.25 Å)", "Ir2": "4 Hf at 2.74 Å, 4 Y at 3.09 Å and 5 Ir (4 at 3.20 and 1 at 3.25 Å)"}, "lowest_mixture_of_other_formulas": [{"formula": "HfIr", "space_group": "Cmcm", "share_of_atoms": 0.667, "formation_energy_eV_per_atom": -1.053, "structure_is_by_analogy": true}, {"formula": "Y4Ir3", "space_group": "R-3m", "share_of_atoms": 0.233, "formation_energy_eV_per_atom": -0.859, "structure_is_from": "Alexandria"}, {"formula": "YIr2", "space_group": "Fd-3m", "share_of_atoms": 0.1, "formation_energy_eV_per_atom": -0.872, "structure_is_from": "the Materials Project"}], "energy_above_that_mixture_meV_per_atom": 16}, "notes_on_the_results": {"notes": ["No lower state came from starting with parallel or opposed spins. The first, coarse run had moments, which died in the relaxation."]}, "run_times": {"relaxation_and_ground_state": ["The learned potential PET-MAD, first guess at the structure, which DFT may not use (6 atoms): 13 s on 4 vCPUs (AMD EPYC).", "r²SCAN single point, 11 runs: from 7 s (6 atoms, 288 k-points, light settings) to 34 s (12 atoms, 144 k-points, spin-polarised, light settings) on 4 vCPUs (AMD EPYC), summing to 2.9 min.", "r²SCAN relaxation, 2 runs (6 atoms, 324 k-points, spin-polarised, 7 steps): 12 to 14 s each on 16 vCPUs (AMD EPYC).", "r²SCAN single point with band energies (6 atoms, 392 k-points, bands at 196 k-points): 21 s on 4 vCPUs (AMD EPYC).", "r²SCAN single point with density of states (6 atoms, 243 k-points, 1,944-point k-mesh for the density of states): 15 s on 4 vCPUs (AMD EPYC).", "r²SCAN+SOC single point with density of states (6 atoms, 243 k-points, 1,944-point k-mesh for the density of states): 22 s on 16 vCPUs (AMD EPYC).", "Together these used 28 vCPU-minutes."]}}